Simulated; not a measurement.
{"subject": "Segregation of Cl in place of Si to the coincidence interface of Si-terminated CoSi2(111) with Si-terminated 3C-SiC(111)", "series": ["Guests in place of Si at the coincidence interface of Si-terminated CoSi2(111) with Si-terminated 3C-SiC(111), in which the guest changes", "Cl in place of Si at the interfaces of CoSi2 (fluorite), in which the other material or the faces that meet changes"], "method": "Plane-wave PAW r²SCAN, at a cutoff of 510 eV, with no spin–orbit coupling, zero-point energy or entropy. The periodic cell has 212 sites and one guest for every 1.10 nm² of the interface, 11.3 Å from its images. Its size is fixed, and its second interface, whose atoms are held, is 12.5 Å away across the CoSi2. The learned potential PET-MAD proposed forms at the interface from 60 starts. r²SCAN relaxed 4 of those forms, mostly the likeliest to be lowest. The perfect crystal, in a cell of 96 sites, was searched likewise. Throughout, the perfect crystal included, the guest replaces one Si atom. It may prefer another sort of site, which isn't compared here. A guest beside a vacancy wasn't tried, and a large one may lie lower there. Nor was it tried on the sites of the SiC or inside that, where it may lie lower. Relaxations ran to 0.015 eV/Å, looser than the program's default, on 4 k-points with a Gaussian smearing of 0.25 eV. Each energy is a single point on 25 k-points, at a smearing of 0.15 eV, with a search for lower electronic states, extrapolated to no smearing. In those the program solves a few k-points and interpolates to the rest, which isn't its default, and the search's trials take a coarser mesh. The other cells' meshes are about as dense. The other methods are such single points on r²SCAN's lowest structures, scaled to their own volume of CoSi2: PBEsol (390 eV, lengths × 0.9993) and RPBE (390 eV, lengths × 1.0144). Neighbours are an element's atoms up to 1.25 times as far as its nearest. A segregation energy is a form's energy less that of the guest's lowest form in the perfect crystal, so a negative one means that the interface binds it. The perfect crystal's lowest form was also relaxed in r²SCAN in a cell of 324 sites. That changes its lowest energy by -0.10 eV in r²SCAN, and the segregation energies count from there. PBEsol and RPBE take r²SCAN's change. Whether the guest would dissolve or precipitate isn't tested.", "known_errors": "In our tests on 6 cases at interfaces, twice the area moved the lowest segregation energy by 0.04 eV on average (8% of the mean size, and at most 0.11 eV), and the change in the work of separation by 0.07 eV on average (8% of the mean size, and at most 0.18 eV). Harder searches on other potentials found a form over 0.05 eV lower, in the bulk or at the interface, in none of 20 random cases, and on the faces in 4 of 20. None of those tests had a compound wire or SiO2. ", "lab_check": "Too few measurements could be compared to pass or fail our segregation energies at interfaces. Against the only one, a loosely measured enthalpy at Al's interface with Al₂O₃, r²SCAN bound the guest too weakly, by 57% of the measured size.", "clean_interface": {"method": "r²SCAN", "surface_cells_of_wire_and_partner": [9, 13], "angle_between_their_shortest_lattice_vectors_deg": 13.9, "wire_strain_percent": 0, "partner_principal_strains_percent": [1.5, 1.5], "wire_thickness_A": 12.5, "partner_thickness_A": 10.2, "wire_atoms_in_a_full_layer": 27, "wire_atoms_added_at_the_interface": 0, "wires_outer_layers": [{"atoms": 27, "spacing_from_the_partners_first_layer_A": 2.81}], "pairs_across_the_interface": {"Co-C": {"shortest_A": 3.48}, "Co-Si": {"shortest_A": 2.53, "within_2.84_A": {"pairs_per_nm2": 5.4, "mean_A": 2.58}}, "Si-C": {"shortest_A": 2.94}, "Si-Si": {"shortest_A": 2.36, "within_2.66_A": {"pairs_per_nm2": 8.2, "mean_A": 2.46}}}, "a_layer_of_the_wire": "It has 3 planes, over which its values are means. The outermost plane is 2.18 Å from the partner's first layer.", "work_of_separation_J_m2": 2.98, "work_of_parting_one_layer_within_the_wire_J_m2": 3.09, "found_by": "learned potentials' searches over translations and the number of the wire's formula units, with the lowest forms relaxed in r²SCAN. The orientation and termination were chosen, and the interface was kept sharp."}, "in_the_perfect_crystal": [{"form": "in place of Si", "r²SCAN": {"site_without_the_guest": {"neighbours": "4 Co at a mean 2.30 Å and 6 Si at a mean 2.66 Å", "Voronoi_volume_A3": 13.5}, "guest_to_neighbours_A": {"Co": [2.25, 2.26, 2.26, 2.26], "Si": [2.79, 2.79, 2.79, 2.8, 2.8, 2.8]}, "guest_Voronoi_volume_A3": 14.3, "largest_move_of_the_host_A": 0.14, "guest_Bader_charge_e": -0.56, "guest_Hirshfeld_moment_muB": 0.0}, "PBEsol": {"guest_Hirshfeld_moment_muB": 0.0}, "RPBE": {"guest_Hirshfeld_moment_muB": 0.0}}], "at_the_interface": [{"form": "in place of Si, 1.1 Å from the plane (the roomiest site)", "such_places_per_nm2": 2.72, "r²SCAN": {"site_without_the_guest": {"neighbours": "3 Co at a mean 2.28 Å and 4 Si at a mean 2.50 Å", "Voronoi_volume_A3": 14.6}, "guest_off_that_site_A": 0.38, "guest_to_neighbours_A": {"Si": [2.19], "Co": [2.27, 2.37, 2.38], "C": [3.01, 3.04, 3.37]}, "guest_Voronoi_volume_A3": 15.9, "largest_move_of_the_host_A": 0.24, "guest_Bader_charge_e": -0.76, "guest_Hirshfeld_moment_muB": 0.0, "segregation_energy_eV": -1.55}, "PBEsol": {"guest_Hirshfeld_moment_muB": 0.0}, "RPBE": {"guest_Hirshfeld_moment_muB": 0.0}}, {"form": "in place of Si, 1.0 Å from the plane", "such_places_per_nm2": 2.72, "r²SCAN": {"site_without_the_guest": {"neighbours": "3 Co at a mean 2.25 Å, 4 Si at a mean 2.55 Å and 2 C at a mean 3.29 Å", "Voronoi_volume_A3": 13.8}, "guest_to_neighbours_A": {"Co": [2.23, 2.32, 2.43], "Si": [2.28, 2.65], "C": [2.8, 3.32, 3.49]}, "guest_Voronoi_volume_A3": 15.4, "largest_move_of_the_host_A": 0.33, "guest_Bader_charge_e": -0.76, "guest_Hirshfeld_moment_muB": 0.0, "segregation_energy_eV": -1.22}}, {"form": "in place of Si, 1.1 Å from the plane", "such_places_per_nm2": 2.72, "r²SCAN": {"site_without_the_guest": {"neighbours": "3 Co at a mean 2.19 Å and 6 Si at a mean 2.68 Å", "Voronoi_volume_A3": 13.2}, "guest_off_that_site_A": 0.58, "guest_to_neighbours_A": {"Co": [2.2, 2.23, 2.36], "Si": [2.36, 2.6, 2.87], "C": [2.84, 3.19]}, "guest_Voronoi_volume_A3": 14.5, "largest_move_of_the_host_A": 0.41, "guest_Bader_charge_e": -0.72, "guest_Hirshfeld_moment_muB": 0.0, "segregation_energy_eV": -0.83}}, {"form": "in place of Si, 2.5 Å from the plane (the tightest site)", "such_places_per_nm2": 0.91, "r²SCAN": {"site_without_the_guest": {"neighbours": "4 Co at a mean 2.31 Å and 6 Si at a mean 2.59 Å", "Voronoi_volume_A3": 12.8}, "guest_to_neighbours_A": {"Co": [2.23, 2.33, 2.33, 2.33], "Si": [2.72, 2.72, 2.72, 2.77, 2.77, 2.78]}, "guest_Voronoi_volume_A3": 14.2, "largest_move_of_the_host_A": 0.17, "guest_Bader_charge_e": -0.55, "guest_Hirshfeld_moment_muB": 0.0, "segregation_energy_eV": 0.48}}], "lowest_form": {"segregation_energy_eV": {"r²SCAN": -1.55, "PBEsol": -1.32, "RPBE": -1.33}, "agreement": "The methods agree on the sign. In r²SCAN, PBEsol and RPBE the interface binds the guest. They span 0.23 eV, or 15% of the largest."}, "cohesion": {"method": "The cell is parted between its two materials by 13 Å of vacuum, with a dipole correction, and relaxed. The change in the work of separation is the guest's energy on the faces less that in its lowest form at the interface (Rice and Wang's measure), so a positive one strengthens it and a negative one embrittles it. This is ideal brittle parting, with no plasticity, and it matters only as far as the guest gathers there. r²SCAN relaxed 2 of the potential's forms on the faces. The two materials stay joined at the cell's second interface.", "lab_check": "This sort missed its lab check, of the sign of a guest's effect on adhesion. With the guest in the lowest form that counted on either face, r²SCAN (in some cases r²SCAN+rVV10) had the right sign in 12 of 13 cases where it lowers a measured adhesion, and in 6 of 11 where it raises one (3 of 11 before we found values on oxides' faces unsound, and stopped counting them). With the guest kept on the wire's face those were 9 of 13 and 9 of 11. Most of the measurements are loose, and a bare face can be far more reactive than a real one.", "doubts": ["Some of these results are doubtful; see the notes after them."], "with_the_guest_on_the_face_of_the_wire": {"form": "in place of Si, 0.7 Å beyond the outermost plane of the face of CoSi2", "r²SCAN": {"site_without_the_guest": {"neighbours": "3 Co at a mean 2.27 Å and 3 Si at a mean 2.62 Å"}, "guest_off_that_site_A": 0.73, "guest_to_neighbours_A": {"Co": [2.41, 2.41, 2.41], "Si": [3.18, 3.18, 3.21, 3.86, 3.86, 3.86, 3.86, 3.87, 3.88]}, "largest_move_of_the_host_A": 0.19, "guest_Bader_charge_e": -0.53, "guest_Hirshfeld_moment_muB": 0.0, "change_in_work_function_eV": -0.12, "segregation_energy_eV": -3.55}, "PBEsol": {"guest_Hirshfeld_moment_muB": 0.0}, "RPBE": {"guest_Hirshfeld_moment_muB": 0.0}, "change_in_work_of_separation_eV_per_guest": {"r²SCAN": -2.0, "PBEsol": -1.76, "RPBE": -1.94}, "at_this_coverage": {"r²SCAN": {"J_m2": -0.29, "percent_of_the_clean_work": -9.8}}, "agreement": "The methods agree on the sign. In r²SCAN, PBEsol and RPBE it lowers the work of this parting, which isn't the easiest. They span 0.24 eV, or 12% of the largest."}, "with_the_guest_on_the_face_of_the_other_material": {"form": "2.1 Å beyond the outermost plane of the face of SiC, with one Si site left empty on the other face", "r²SCAN": {"site_without_the_guest": {"neighbours": "3 Co at a mean 2.27 Å and 3 Si at a mean 2.62 Å"}, "guest_to_neighbours_A": {"Si": [2.07]}, "largest_move_of_the_host_A": 0.09, "guest_Bader_charge_e": -0.8, "guest_Hirshfeld_moment_muB": 0.08, "change_in_work_function_eV": 0.08, "segregation_energy_eV": -4.57}, "PBEsol": {"guest_Hirshfeld_moment_muB": 0.09}, "RPBE": {"guest_Hirshfeld_moment_muB": 0.07}, "change_in_work_of_separation_eV_per_guest": {"r²SCAN": -3.01, "PBEsol": -2.72, "RPBE": -3.22}, "at_this_coverage": {"r²SCAN": {"J_m2": -0.44, "percent_of_the_clean_work": -14.7}}, "agreement": "The methods agree on the sign. In r²SCAN, PBEsol and RPBE it lowers the work of separation of the interface. They span 0.50 eV, or 16% of the largest."}, "notes_on_the_results": {"doubts": ["In r²SCAN, PBEsol and RPBE, on the faces, the cell without the guest is magnetic, and the guest can change its moments."]}}, "structure": {"about": "The lowest form at the interface, relaxed in r²SCAN, in Å, from the guest outwards. The interface is normal to z.", "cell": [[11.276, 0.0, 0.0], [-5.638, 9.765, 0.0], [0.0, 0.0, 22.622]], "atoms": "Cl 0.00 0.00 0.00; Si 0.29 0.26 2.15; Co 1.73 0.98 -1.09; Co -1.87 0.94 -1.11; Co -0.21 -2.27 -0.69; Si 1.80 -1.19 -1.83; Si -0.10 2.26 -1.83; C 0.79 -1.49 2.49; Si -2.12 -1.32 -1.72; C -1.45 0.80 2.56; Si -0.53 -2.72 1.79; C 1.59 1.51 2.55; Si -2.78 -0.43 1.95; Si 1.69 3.17 -0.35; Si 3.66 0.12 -0.23; Si -3.66 -0.19 -0.24; Si -1.95 3.12 -0.36; Si -1.86 2.56 1.92; Si 1.70 -3.29 -0.32; Si 2.58 -2.03 1.81; Si -0.11 -2.24 -3.17; Si 1.78 1.00 -3.31; Si 3.33 0.97 1.95; Si -1.99 0.98 -3.32; Si 1.18 3.29 1.93; Si -2.05 -3.42 -0.30; C -2.27 -2.17 2.50; Co 3.50 -2.08 -0.62; Co -0.14 4.36 -1.04; Si 3.68 2.06 -1.68; Co -0.11 2.08 -4.04; Co 1.77 -1.19 -4.04; C -0.54 3.79 2.55; Co -2.01 -1.21 -3.96; Si -3.76 2.08 -1.69; C 3.78 -0.76 2.60; Si -0.12 -4.41 -1.67; Co -3.99 -2.43 -0.67; Si 0.75 -1.50 4.41; Si -1.45 0.80 4.46; Si -0.12 -0.10 -4.79; Si 1.61 1.53 4.46; C -0.13 -4.49 2.41; C -4.51 0.04 2.59; C -0.99 -0.96 5.03; Si -3.59 -3.37 1.82; C -3.64 2.98 2.46; Si 3.64 -2.24 -3.16; C 2.93 -3.78 2.48; Si -0.13 4.28 -3.30; Si -2.28 -2.21 4.40; C -0.13 2.04 5.05; C 2.03 -0.23 5.05; Si -3.91 -2.29 -3.14; Si -5.01 1.73 1.80; Co -5.55 1.00 -0.67; C 2.45 4.60 2.48; Co 3.68 2.08 -3.94; Si 5.51 -1.16 -1.57; Co -3.87 4.33 -0.75; Si -0.55 3.79 4.44; Si 3.59 -4.34 -1.68; Si 3.77 -0.74 4.47; Co -0.12 -4.41 -3.93; Co -3.87 2.07 -3.98; Si 1.79 3.16 -4.77; Si 5.50 -1.23 2.08; Si 3.68 -0.08 -4.78; Si -2.00 3.18 -4.76; C 1.17 -3.25 5.00; Si 1.76 -3.35 -4.77; C -3.18 1.30 5.04; Si -3.89 -0.13 -4.77; Si -2.01 -3.36 -4.76; Si -0.13 -4.48 4.33; Si 5.29 -3.35 -0.22; Si -4.49 0.05 4.46; Si -3.63 3.03 4.38; C 2.90 2.80 5.02; Si -4.03 4.72 1.73; Si 2.91 -3.75 4.38; Si -5.67 3.16 -0.35; Si -3.88 4.24 -3.16; Si -5.72 0.99 -3.12; Si 4.70 -4.22 1.94; Si -1.97 -1.16 -6.22; Si -0.11 2.07 -6.30; C -1.85 -3.96 4.99; C -4.01 -1.70 5.03; Si 1.83 -1.13 -6.30; Si 2.48 4.57 4.39; Co 5.52 -1.18 -3.88; Co 3.61 -4.41 -3.94; C -2.30 4.28 5.02; C 4.21 -2.50 5.03; Si -1.01 -0.96 6.94; Co -0.09 -0.07 -7.10; C 5.05 0.55 5.03; C 5.97 -2.96 2.59; Si -0.13 2.04 6.93; Si 2.03 -0.25 6.94; Si 3.61 2.07 -6.21; C -6.70 2.29 2.49; C 0.29 0.29 7.54; Si -3.86 1.97 -6.27; Si -0.12 -4.44 -6.20; Si 1.17 -3.24 6.90; Si -3.19 1.32 6.94; Si -0.06 -2.25 -7.54; Co 1.72 3.15 -7.10; Co -1.98 3.10 -7.09; Si 5.50 -3.33 -4.78; Si 2.91 2.78 6.93; Si 5.96 -2.97 4.47; C -0.55 -2.72 7.53; Co 3.72 -0.01 -7.12; Co 1.81 -3.38 -7.08; C -2.75 -0.42 7.56; Co -2.00 -3.31 -7.08; Si -5.74 3.16 -4.73; Co -3.83 -0.22 -7.12; C -5.35 3.54 4.99; Si -1.85 -3.96 6.90; Si -4.01 -1.69 6.91; C -1.86 2.56 7.54; C 2.49 -2.01 7.53; Si 1.79 0.98 -7.92; Si -2.02 0.95 -7.92; Si -6.66 2.30 4.38; C 1.18 3.28 7.54; C 3.31 1.01 7.56; Si -7.13 4.06 1.74; Si 5.52 -1.19 -6.24; Si -2.29 4.30 6.93; Si 4.22 -2.50 6.91; Si 3.65 -4.48 -6.22; Si 5.04 0.55 6.91; Co -7.55 4.19 -0.75; Si 7.44 -4.49 -1.72; Si 3.59 -2.13 -7.90; Si -0.14 4.26 -7.92; C -3.57 -3.43 7.52; Si -3.98 -2.40 -7.90; C -4.94 1.80 7.52; Si -7.62 4.24 -3.17; C 5.51 -1.21 7.45; Si -0.15 -0.02 -9.36; C 6.39 -4.72 5.05; Si -5.35 3.55 6.90; Si 0.29 0.28 9.42; Si -3.89 4.17 -7.53; Co 7.41 -4.43 -3.99; Co 5.40 -3.35 -7.12; Co -5.79 3.11 -7.06; Si -5.61 0.95 -7.90; C -4.04 4.78 7.53; Si -0.53 -2.69 9.44; C 4.69 -4.23 7.56; Si -2.77 -0.36 9.48; Si -1.87 2.57 9.42; Co -0.37 -2.32 -9.68; Si 2.55 -2.03 9.43; Si 1.70 -3.11 -9.34; Si 1.67 3.07 -9.36; Si -1.91 3.10 -9.36; Si 1.19 3.30 9.42; Si 3.27 0.96 9.48; C 0.81 -1.46 9.97; Si -3.76 -0.43 -9.38; Si 3.84 0.14 -9.38; Si -2.21 -3.55 -9.34; C -1.42 0.87 10.11; C 1.54 1.52 10.11; C -2.24 -2.09 10.00; Co 1.85 0.98 -10.34; Si 6.41 -4.71 6.94; Co -2.05 0.87 -10.34; Si 7.32 -4.42 -6.28; Si -3.57 -3.36 9.43; C 3.82 -0.82 10.04; C -0.51 3.76 10.11; Si -5.00 1.77 9.43; Si 5.51 -1.21 9.30; Co 3.39 -1.79 -10.30; Si 1.23 -1.28 -10.85; C -0.13 -4.46 10.08; C -3.64 2.99 9.97; C -4.59 0.06 10.04; C -7.07 4.06 7.53; C 2.98 -3.82 10.00; Si -2.16 -1.61 -10.80; Si -0.13 2.05 -10.97; Co -0.19 4.30 -10.34; Si 5.18 -3.33 -9.38; C 2.44 4.62 9.97; Si -5.51 3.04 -9.34; Co -3.79 4.45 -9.68; Si -4.03 4.76 9.44; Si 4.75 -4.23 9.48; Si -0.13 -4.46 -10.62; Si -7.67 4.27 -7.53; Co -5.21 0.92 -10.30; Si 4.06 2.12 -10.80; Si -3.69 2.54 -10.85; Si 3.35 -4.13 -10.80; C 6.02 -2.86 10.04; Si 5.51 -1.21 -10.86; C -6.76 2.29 10.00; Si -7.10 4.07 9.44; Co 7.08 -2.75 -10.30; Co -7.50 4.02 -9.68; Si 7.72 -4.88 -10.85"}, "run_times": ["relaxations with the learned potential PET-MAD, which propose the guest's sites, 3 runs (96 to 212 atoms): 72 to 445 s each on 16 vCPUs (AMD EPYC, Intel Xeon).", "r²SCAN relaxation, 9 runs (96 to 212 atoms): 60 to 1,330 s each on 8 vCPUs (AMD EPYC, Intel Xeon).", "r²SCAN single point, with a search for lower electronic states, in the DFT code, 4 runs (96 atoms): 323 to 506 s each on 8 vCPUs (AMD EPYC).", "PBEsol stresses of the perfect crystal, for its lattice, in the DFT code (3 atoms): 6 s on 16 vCPUs (AMD EPYC).", "PBEsol single point, with a search for lower electronic states, in the DFT code, 2 runs (96 atoms): 156 to 176 s each on 8 vCPUs (AMD EPYC).", "RPBE stresses of the perfect crystal, for its lattice, in the DFT code (3 atoms): 6 s on 16 vCPUs (AMD EPYC).", "RPBE single point, with a search for lower electronic states, in the DFT code, 2 runs (96 atoms): 163 to 203 s each on 8 vCPUs (AMD EPYC).", "r²SCAN single point, with a search for lower electronic states, in the DFT code (212 atoms): 862 s on 16 vCPUs (AMD EPYC).", "r²SCAN single point, with a search for lower electronic states, in the DFT code, 10 runs (212 atoms): 31 to 103 s each on one H200.", "PBEsol single point, with a search for lower electronic states, in the DFT code, 4 runs (212 atoms): 22 to 38 s each on one H200.", "PBEsol single point, with a search for lower electronic states, in the DFT code (212 atoms): 337 s on 16 vCPUs (AMD EPYC).", "RPBE single point, with a search for lower electronic states, in the DFT code, 4 runs (212 atoms): 21 to 42 s each on one H200.", "RPBE single point, with a search for lower electronic states, in the DFT code (212 atoms): 403 s on 16 vCPUs (AMD EPYC).", "r²SCAN relaxation (212 atoms): 798 s on 16 vCPUs (AMD EPYC).", "r²SCAN relaxation, 6 runs (212 atoms): 15 to 24 s each on one H200.", "r²SCAN relaxation (324 atoms): 14 s on one H100.", "r²SCAN single point, with a search for lower electronic states, in the DFT code, 2 runs (324 atoms): 81 to 93 s each on one H100."]}